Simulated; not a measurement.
{"formula": "Y4Mg5In", "space_group": "C2/m", "property": "relaxed structure and formation energy", "method": {"name": "r²SCAN", "program": "dft", "known_error": "On alloys and other crystals with few anions or none in our tests, it missed measured formation enthalpies by 0.05 eV per atom and volumes by 1.5% on average. Its competing phases and elements may have used any of our builds. Put on one zero, their energies agreed within 0.13 meV per atom in nine of ten, but about one magnetic run in fifty ended in another state."}, "notes": ["A learned potential took the relaxation's first steps, and DFT finished it. No distortion of lower symmetry was looked for, except any that an order of spins or orbitals brings, so the crystal may be unstable against one.", "The hull is built from a list of measured and predicted phases of these elements, in the same method. Most of those were relaxed by a learned potential and then loosely by DFT, which in a few left the potential's cell as it was.", "In our tests the cohesive energies of 22 transition metals missed by 0.4 eV per atom on average, and a compound carries its elements' errors in proportion.", "The states at the Fermi level are averaged over about 0.1 eV.", "A label such as Y1 counts that element's sites, in the structure's order.", "The formation energy is relative to hcp Y (ferromagnetic in r²SCAN, unlike the real metal; the moments lower that metal by about 40 meV per Y atom), hcp Mg and tetragonal In.", "Our list of phases has no other structure of this formula, so none was compared."], "caution": "Some of these results are doubtful; see the notes after them.", "structure": {"cell": {"a": 15.732, "b": 5.277, "c": 6.571, "beta": 105.23}, "sites": [["Y", "4i", 0.1936, 0, 0.8055], ["Y", "4i", 0.4023, 0, 0.6081], ["Mg", "2a", 0, 0, 0], ["Mg", "4i", 0.2003, 0, 0.3015], ["Mg", "4i", 0.4009, 0, 0.0867], ["In", "2c", 0, 0, 0.5]], "relaxed_in": "r²SCAN", "before_relaxation": {"source": "a calculated one from the Alexandria database", "space_group": "C2/m", "cell": {"a": 15.824, "b": 5.26, "c": 6.56, "beta": 105.47}, "sites": [["Y", "4i", 0.1947, 0, 0.8074], ["Y", "4i", 0.4017, 0, 0.6083], ["Mg", "2a", 0, 0, 0], ["Mg", "4i", 0.2008, 0, 0.3029], ["Mg", "4i", 0.4018, 0, 0.0887], ["In", "2c", 0, 0, 0.5]]}}, "values": {"formation_energy_eV_per_atom": -0.212, "energy_above_hull_meV_per_atom": 23, "cohesive_energy_eV_per_atom": 2.96, "band_gap_eV": 0.0, "states_at_fermi_level_per_eV_per_atom": 0.61, "unenhanced_sommerfeld_coefficient_mJ_per_K2_per_mol_of_atoms": 1.43, "density_g_per_cm3": 3.73, "volume_Å3_per_atom": 26.32, "magnetic_order": "ferromagnetic", "kind_of_order_is_decided_in_this_method": false, "net_moment_μB_per_formula_unit": 0.24, "dimensions_of_bonding": 3, "is_polar": false, "nearest_neighbours_Å": {"Y–Mg": 3.15, "Y–In": 3.18, "Mg–Mg": 3.19}, "neighbours": {"Y1": "1 In at 3.18 Å, 8 Mg at 3.20 to 3.60 Å and 5 Y (2 at 3.78, 2 at 3.80 and 1 at 3.83 Å)", "Y2": "8 Mg at 3.15 to 3.73 Å, 2 In at 3.23 Å and 4 Y (1 at 3.71, 2 at 3.80 and 1 at 3.83 Å)", "Mg1": "6 Mg (4 at 3.19 and 2 at 3.25 Å), 2 In at 3.29 Å and 6 Y (2 at 3.60 and 4 at 3.73 Å)", "Mg2": "7 Y at 3.23 to 3.34 Å, 1 Mg at 3.25 Å and 1 In at 3.71 Å", "Mg3": "6 Y at 3.15 to 3.42 Å and 3 Mg (2 at 3.19 and 1 at 3.59 Å)", "In": "6 Y (2 at 3.18 and 4 at 3.23 Å) and 8 Mg (2 at 3.29, 2 at 3.71 and 4 at 3.81 Å)"}, "lowest_mixture_of_other_formulas": [{"formula": "YMg2", "space_group": "P6_3/mmc", "share_of_atoms": 0.45, "formation_energy_eV_per_atom": -0.108, "structure_is_from": "the Materials Project"}, {"formula": "Y4Mg3In", "space_group": "R-3m", "share_of_atoms": 0.4, "formation_energy_eV_per_atom": -0.269, "structure_is_from": "Alexandria"}, {"formula": "YMgIn", "space_group": "P-62m", "share_of_atoms": 0.15, "formation_energy_eV_per_atom": -0.524, "structure_is_from": "the Materials Project"}], "energy_above_that_mixture_meV_per_atom": 23}, "notes_on_the_results": {"notes": ["The relaxed crystal is itself among the listed phases, one from Alexandria.", "The magnetic order is undecided, since the lowest states are too close to rank with confidence. DFT often gives a metal weak moments that the real one lacks, so this one's may not be real."]}, "run_times": {"relaxation_and_ground_state": ["The learned potential PET-MAD, first guess at the structure, which DFT may not use (10 atoms): 11 s on 4 vCPUs (AMD EPYC).", "r²SCAN single point, 2 runs (10 atoms): 10 s (147 k-points, light settings) and 19 s (36 k-points, spin-polarised) on 4 vCPUs (AMD EPYC).", "r²SCAN single point, 12 runs: from 6 s (10 atoms, 162 k-points, spin-polarised, light settings) to 80 s (20 atoms, 72 k-points, spin-polarised, light settings) on 16 vCPUs (AMD EPYC), summing to 3.7 min.", "r²SCAN relaxation, 2 runs (10 atoms): 16 s (384 k-points, 4 steps) and 36 s (160 k-points, spin-polarised, 5 steps) on 16 vCPUs (AMD EPYC).", "r²SCAN single point with band energies (10 atoms, 384 k-points, bands at 282 k-points, spin-polarised): 36 s on 16 vCPUs (AMD EPYC).", "Together these used 86 vCPU-minutes."]}}